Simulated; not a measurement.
{"subject": "Segregation of Si to the coincidence interface of Cu(111) with β-Si3N4(0001)", "series": ["Guests at the coincidence interface of Cu(111) with β-Si3N4(0001), in which the guest changes", "Si at the interfaces of Cu (fcc), in which the other material or the faces that meet changes"], "method": "Plane-wave PAW r²SCAN, at a cutoff of 510 eV, with no spin–orbit coupling, zero-point energy or entropy. The periodic cell has 116 sites and one guest for every 0.50 nm² of the interface, 7.6 Å from its images. Its size is fixed, and its second interface, whose atoms are held, is 14.0 Å away across the Cu. The learned potential PET-MAD proposed forms at the interface from 58 starts. r²SCAN relaxed 6 of those forms, mostly the likeliest to be lowest. The perfect crystal, in a cell of 108 sites, was searched likewise. The starts had the guest both on sites and in holes, and an atom that it replaces goes to the perfect crystal. A guest beside a vacancy wasn't tried, and a large one may lie lower there. Nor was it tried on the sites of the Si3N4 or inside that, where it may lie lower. Relaxations ran to 0.015 eV/Å, looser than the program's default, on 6 k-points with a Gaussian smearing of 0.25 eV. Each energy is a single point on 42 k-points, at a smearing of 0.15 eV, with a search for lower electronic states, extrapolated to no smearing. In those the program solves a few k-points and interpolates to the rest, which isn't its default, and the search's trials take a coarser mesh. The other cells' meshes are about as dense. The other methods are such single points on r²SCAN's lowest structures, scaled to their own volume of Cu: PBEsol (480 eV, lengths × 0.9964) and RPBE (480 eV, lengths × 1.0269). Neighbours are an element's atoms up to 1.25 times as far as its nearest. A segregation energy is a form's energy less that of the guest's lowest form in the perfect crystal, so a negative one means that the interface binds it. Whether the guest would dissolve or precipitate isn't tested.", "known_errors": "In our tests on 6 cases at interfaces, twice the area moved the lowest segregation energy by 0.04 eV on average (8% of the mean size, and at most 0.11 eV), and the change in the work of separation by 0.07 eV on average (8% of the mean size, and at most 0.18 eV). Harder searches on other potentials found a form over 0.05 eV lower, in the bulk or at the interface, in none of 20 random cases, and on the faces in 4 of 20. None of those tests had a compound wire or SiO2. ", "lab_check": "Too few measurements could be compared to pass or fail our segregation energies at interfaces. Against the only one, a loosely measured enthalpy at Al's interface with Al₂O₃, r²SCAN bound the guest too weakly, by 57% of the measured size.", "clean_interface": {"method": "r²SCAN", "surface_cells_of_wire_and_partner": [9, 1], "angle_between_their_shortest_lattice_vectors_deg": 0.0, "wire_strain_percent": 0, "partner_principal_strains_percent": [-0.3, -0.3], "wire_thickness_A": 14.0, "partner_thickness_A": 11.8, "wire_atoms_in_a_full_layer": 9, "wire_atoms_added_at_the_interface": -3, "wires_outer_layers": [{"atoms": 6, "spacing_from_the_partners_first_layer_A": 1.36}], "pairs_across_the_interface": {"Cu-N": {"shortest_A": 2.0, "within_2.44_A": {"pairs_per_nm2": 12.0, "mean_A": 2.01}}, "Cu-Si": {"shortest_A": 2.43, "within_2.92_A": {"pairs_per_nm2": 12.0, "mean_A": 2.51}}}, "work_of_separation_J_m2": 2.74, "parted_face": "The faces keep the interface's own arrangement or number of atoms, so they aren't both perfect.", "work_of_adhesion_against_a_perfect_face_J_m2": 2.17, "work_of_parting_one_layer_within_the_wire_J_m2": 2.68, "found_by": "learned potentials' searches over translations and the number of the wire's atoms, with the lowest forms relaxed in r²SCAN. The orientation and termination were chosen, and the interface was kept sharp."}, "in_the_perfect_crystal": [{"form": "in place of Cu", "r²SCAN": {"site_without_the_guest": {"neighbours": "12 Cu at a mean 2.53 Å", "Voronoi_volume_A3": 11.4}, "guest_to_neighbours_A": {"Cu": [2.52, 2.52, 2.52, 2.52, 2.52, 2.52, 2.52, 2.52, 2.52, 2.52, 2.52, 2.52]}, "guest_Voronoi_volume_A3": 11.3, "largest_move_of_the_host_A": 0.02, "guest_Bader_charge_e": 0.1}}], "at_the_interface": [{"form": "in place of Cu, 0.7 Å from the plane", "such_places_per_nm2": 6.02, "r²SCAN": {"site_without_the_guest": {"neighbours": "1 N at a mean 2.00 Å, 7 Cu at a mean 2.52 Å and 2 Si at a mean 2.69 Å", "Voronoi_volume_A3": 12.2}, "guest_to_neighbours_A": {"N": [1.84], "Cu": [2.39, 2.4, 2.49, 2.52, 2.58, 2.6, 2.62], "Si": [2.49, 2.99, 3.05]}, "guest_Voronoi_volume_A3": 11.7, "largest_move_of_the_host_A": 0.12, "guest_Bader_charge_e": 0.74, "segregation_energy_eV": -0.28}}, {"form": "in place of Cu, 2.8 Å from the plane (the roomiest site)", "such_places_per_nm2": 6.02, "r²SCAN": {"site_without_the_guest": {"neighbours": "10 Cu at a mean 2.51 Å", "Voronoi_volume_A3": 13.0}, "guest_to_neighbours_A": {"Cu": [2.43, 2.43, 2.44, 2.45, 2.48, 2.49, 2.5, 2.52, 2.53, 2.55]}, "guest_Voronoi_volume_A3": 12.4, "largest_move_of_the_host_A": 0.14, "guest_Bader_charge_e": 0.1, "segregation_energy_eV": -0.14}}, {"form": "in place of Cu, 2.7 Å from the plane (the tightest site)", "such_places_per_nm2": 6.02, "r²SCAN": {"site_without_the_guest": {"neighbours": "12 Cu at a mean 2.53 Å", "Voronoi_volume_A3": 11.4}, "guest_to_neighbours_A": {"Cu": [2.48, 2.48, 2.5, 2.5, 2.51, 2.52, 2.52, 2.53, 2.54, 2.55, 2.55, 2.57]}, "guest_Voronoi_volume_A3": 11.3, "largest_move_of_the_host_A": 0.06, "guest_Bader_charge_e": 0.07, "segregation_energy_eV": -0.04}}, {"form": "in place of Cu, 2.7 Å from the plane", "such_places_per_nm2": 6.02, "r²SCAN": {"site_without_the_guest": {"neighbours": "11 Cu at a mean 2.53 Å", "Voronoi_volume_A3": 12.3}, "guest_to_neighbours_A": {"Cu": [2.37, 2.5, 2.5, 2.52, 2.52, 2.54, 2.55, 2.55, 2.56, 2.56, 2.57]}, "guest_Voronoi_volume_A3": 12.1, "largest_move_of_the_host_A": 0.06, "guest_Bader_charge_e": 0.11, "segregation_energy_eV": 0.05}}, {"form": "in place of Cu, 0.7 Å from the plane", "such_places_per_nm2": 6.02, "r²SCAN": {"site_without_the_guest": {"neighbours": "1 N at a mean 2.01 Å, 7 Cu at a mean 2.57 Å and 3 Si at a mean 2.94 Å", "Voronoi_volume_A3": 12.8}, "guest_to_neighbours_A": {"N": [1.85], "Cu": [2.4, 2.4, 2.41, 2.52, 2.57, 2.6, 2.67]}, "guest_Voronoi_volume_A3": 12.1, "largest_move_of_the_host_A": 0.26, "guest_Bader_charge_e": 0.81, "segregation_energy_eV": 0.22}}, {"form": "on a site of Cu, whose atom it has pushed into a hole, 2.7 Å from the plane", "such_places_per_nm2": 6.02, "r²SCAN": {"site_without_the_guest": {"neighbours": "11 Cu at a mean 2.53 Å", "Voronoi_volume_A3": 12.3}, "guest_to_the_pushed_atom_A": 3.73, "guest_to_neighbours_A": {"Cu": [2.39, 2.46, 2.49, 2.5, 2.52, 2.53, 2.53, 2.53, 2.54, 2.55, 2.66]}, "guest_Voronoi_volume_A3": 12.0, "largest_move_of_the_host_but_for_the_pushed_atom_A": 0.4, "guest_Bader_charge_e": 0.13, "segregation_energy_eV": 0.59}}], "lowest_form": {"segregation_energy_eV": {"r²SCAN": -0.28, "PBEsol": -0.25, "RPBE": -0.35}, "agreement": "The methods agree on the sign. In r²SCAN, PBEsol and RPBE the interface binds the guest. They span 0.10 eV, or 29% of the largest."}, "cohesion": {"method": "The cell is parted between its two materials by 13 Å of vacuum, with a dipole correction, and relaxed. The change in the work of separation is the guest's energy on the faces less that in its lowest form at the interface (Rice and Wang's measure), so a positive one strengthens it and a negative one embrittles it. This is ideal brittle parting, with no plasticity, and it matters only as far as the guest gathers there. r²SCAN relaxed 7 of the potential's forms on the faces. Some places that would also draw an added Cu atom out of the perfect crystal aren't counted for an added guest. The two materials stay joined at the cell's second interface.", "lab_check": "This sort missed its lab check, of the sign of a guest's effect on adhesion. With the guest in the lowest form that counted on either face, r²SCAN (in some cases r²SCAN+rVV10) had the right sign in 12 of 13 cases where it lowers a measured adhesion, and in 6 of 11 where it raises one (3 of 11 before we found values on oxides' faces unsound, and stopped counting them). With the guest kept on the wire's face those were 9 of 13 and 9 of 11. Most of the measurements are loose, and a bare face can be far more reactive than a real one.", "doubts": ["Some of these results are doubtful; see the notes after them."], "with_the_guest_on_the_face_of_the_wire": {"form": "in place of Cu, in the outermost plane of the face of Cu", "r²SCAN": {"site_without_the_guest": {"neighbours": "7 Cu at a mean 2.49 Å"}, "guest_to_neighbours_A": {"Cu": [2.43, 2.44, 2.45, 2.47, 2.47, 2.47, 2.48]}, "largest_move_of_the_host_A": 0.1, "guest_Bader_charge_e": 0.0, "change_in_work_function_eV": 0.21, "segregation_energy_eV": -0.44}, "change_in_work_of_separation_eV_per_guest": {"r²SCAN": -0.16, "PBEsol": -0.13, "RPBE": 0.1}}, "with_the_guest_on_the_face_of_the_other_material": {"form": "added, 0.3 Å beneath the outermost plane of the face of Si3N4, though open to the vacuum", "r²SCAN": {"guest_to_neighbours_A": {"N": [1.73, 1.76, 2.04], "Si": [2.3, 2.44]}, "largest_move_of_the_host_A": 0.66, "guest_Bader_charge_e": 2.0, "change_in_work_function_eV": -1.09}}, "notes_on_the_results": {"doubts": ["Relaxed again without the guest, the host of the form on the Si3N4 ends in another form, 0.19 eV below the clean parted cell in r²SCAN. The guest's energies there count from that host. If it takes that form only once the guest has gone, they're too high by as much.", "The clean Cu parts more easily within itself, so this isn't where the joint would break, and its own atoms may also gain by staying on the other face.", "So its faces are metastable, and the value of a guest that disturbs them is unsure by up to about 0.7 eV.", "The bare Si3N4 is rough and soft. "]}}, "structure": {"about": "The lowest form at the interface, relaxed in r²SCAN, in Å, from the guest outwards. The interface is normal to z.", "cell": [[7.585, 0.0, 0.0], [-3.792, 6.569, 0.0], [0.0, 0.0, 25.863]], "atoms": "Si 0.00 0.00 0.00; N 0.15 1.23 1.36; Cu -2.39 -0.04 0.01; Cu -1.12 0.79 -1.97; Si -0.98 -1.79 1.42; Cu 0.18 -1.42 -2.04; Cu 1.38 0.81 -1.95; Cu -1.01 2.37 0.00; Cu 1.54 -2.09 0.00; Cu 2.62 0.19 0.00; Si 1.79 1.98 1.35; Si -0.74 0.82 2.85; N -0.94 -0.89 2.91; N 0.35 -2.88 1.43; Cu -2.35 -1.40 -2.11; Cu 0.18 3.02 -2.09; Cu 2.74 -1.40 -2.02; N -2.33 1.48 2.73; N 2.48 1.48 2.88; N 3.85 -0.55 1.40; Cu -3.63 0.81 -2.03; Cu -1.08 -0.66 -4.10; Cu -2.35 2.98 -2.04; Cu 0.17 1.50 -4.07; Cu 1.45 -0.67 -4.08; Cu -3.72 2.31 -0.01; Si 3.59 -2.27 1.36; N 0.08 1.27 4.30; Si -3.72 0.43 2.83; Si -0.94 -1.86 4.34; N 2.83 -2.70 2.88; Cu -2.35 1.51 -4.11; Si -2.56 3.20 2.84; Cu 0.18 -2.87 -4.11; Si 1.67 1.97 4.32; Cu 2.69 1.50 -4.09; N 0.45 -2.88 4.32; Cu 2.69 -2.86 -4.11; Cu 3.96 -0.66 -4.10; N 3.85 -0.48 4.31; Si -0.74 0.81 5.77; N -0.91 -0.91 5.78; Si 3.67 -2.21 4.32; N 5.24 -2.87 1.26; Cu -4.91 2.99 -2.08; Cu 0.19 0.05 -6.15; N -2.33 1.49 5.74; N 2.47 1.48 5.77; Cu -2.34 0.04 -6.17; Cu -1.08 -2.14 -6.16; Cu -1.07 2.24 -6.18; Cu 1.45 -2.13 -6.16; Cu 1.45 2.24 -6.16; Cu 2.71 0.05 -6.16; Si -3.72 0.46 5.76; N 2.85 -2.66 5.78; Si -2.53 3.21 5.77; Cu 5.23 -2.86 -4.12; N 0.08 1.26 7.22; N 5.26 -2.88 4.29; Cu -3.62 2.24 -6.17; Si -0.94 -1.86 7.24; Cu 3.98 -2.14 -6.16; Si 1.67 1.97 7.23; N 0.46 -2.87 7.22; N 3.85 -0.48 7.22; Cu -1.07 0.77 -8.22; Cu 0.18 -1.41 -8.21; Cu 1.46 0.78 -8.21; Si 3.67 -2.20 7.23; Cu -2.33 -1.44 -8.26; Si -0.74 0.80 8.67; Cu 2.72 -1.42 -8.21; Cu 0.21 2.98 -8.25; N -0.92 -0.91 8.69; Cu -3.61 0.77 -8.22; Cu -2.34 2.97 -8.22; N -2.33 1.49 8.69; N 2.47 1.48 8.69; N 5.26 -2.89 7.23; Si -3.72 0.47 8.67; N 2.85 -2.66 8.69; Si -2.52 3.21 8.67; Cu -4.89 2.97 -8.25; N 0.09 1.27 10.12; Cu 1.46 -0.69 -10.23; Cu -1.07 -0.70 -10.29; Si -0.95 -1.85 10.17; Cu 0.24 1.52 -10.27; Si 1.68 1.97 10.17; N 0.45 -2.87 10.12; Cu -2.33 1.50 -10.26; Cu 0.16 -2.85 -10.27; Cu 2.72 1.51 -10.29; N 3.86 -0.49 10.12; Cu 2.74 -2.89 -10.29; Si 3.67 -2.21 10.17; Cu 3.99 -0.74 -10.27; Si -0.71 0.79 11.56; N -0.93 -0.90 11.60; N 5.26 -2.89 10.20; N -2.32 1.49 11.56; N 2.49 1.48 11.60; Cu 5.26 -2.88 -10.57; Si -3.75 0.45 11.56; N 2.84 -2.66 11.60; Cu 0.25 0.07 -12.25; Si -2.52 3.25 11.56; Cu -0.96 2.17 -12.27; Cu -2.42 -0.03 -12.27; Cu 1.42 -2.13 -12.25; Cu 2.74 -0.02 -12.25; Cu -1.03 -2.06 -12.63; Cu 1.53 2.15 -12.63; Cu -3.59 2.34 -12.27; Cu 3.90 -2.18 -12.63"}, "run_times": ["relaxations with the learned potential PET-MAD, which propose the guest's sites, 3 runs (108 to 116 atoms): 118 to 333 s each on 16 vCPUs (AMD EPYC, Intel Xeon).", "r²SCAN relaxation, 26 runs (108 to 117 atoms): 95 to 743 s each on 8 vCPUs (AMD EPYC, Intel Xeon).", "r²SCAN single point, with a search for lower electronic states, in the DFT code, 10 runs (108 to 117 atoms): 27 to 62 s each on one H200.", "r²SCAN single point, with a search for lower electronic states, in the DFT code (108 atoms): 763 s on 16 vCPUs (Intel Xeon).", "PBEsol stresses of the perfect crystal, for its lattice, in the DFT code (1 atoms): 4 s on 16 vCPUs (AMD EPYC).", "PBEsol single point, with a search for lower electronic states, in the DFT code, 5 runs (108 to 116 atoms): 17 to 25 s each on one H200.", "RPBE stresses of the perfect crystal, for its lattice, in the DFT code (1 atoms): 5 s on 16 vCPUs (AMD EPYC).", "RPBE single point, with a search for lower electronic states, in the DFT code, 5 runs (108 to 116 atoms): 18 to 31 s each on one H200.", "RPBE single point, with a search for lower electronic states, in the DFT code, 3 runs (108 to 117 atoms): 28 to 51 s each on one H100.", "r²SCAN single point, with a search for lower electronic states, in the DFT code, 2 runs (116 to 117 atoms): 45 to 110 s each on one H100.", "PBEsol single point, with a search for lower electronic states, in the DFT code, 3 runs (116 to 117 atoms): 34 to 55 s each on one H100."]}